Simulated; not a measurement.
{"formula": "In8Se", "space_group": "I4/mmm", "property": "plasma frequency and Fermi velocity", "method": {"name": "r²SCAN", "program": "The DFT code and BoltzTraP2 26.3.1", "known_error": "In our tests on 28 metals, its plasma frequencies missed the measured ones by 13% in the median and were mostly too high, most of all in the magnets Fe and FeSn, at 1.7 and 2.6 times the measured."}, "notes": ["BoltzTraP2 interpolated the bands from 1595 irreducible k-points. The sums over the Fermi surface are at 300 K, without spin–orbit coupling. The plasma frequency is Drude's, unscreened. All electrons are taken to have one mean free path λ, which isn't calculated. Correlations that make electrons heavier are left out."], "values": {"plasma_frequency_eV": 5.72, "rms_fermi_velocity_1e5_m_per_s": 8.58, "resistivity_times_mean_free_path_1e-16_ohm_m2": 14.0, "lowest_plasma_frequency_eV": 5.44, "highest_plasma_frequency_eV": 6.24, "resistivity_times_mean_free_path_along_best_axis_1e-16_ohm_m2": 11.8, "resistivity_times_mean_free_path_along_worst_axis_1e-16_ohm_m2": 15.4}, "structure": {"cell": {"a": 11.672, "c": 3.499}, "sites": [["In", "8h", 0.3472, 0.3472, 0], ["In", "8i", 0.3342, 0, 0], ["Se", "2a", 0, 0, 0]], "relaxed_in": "r²SCAN", "starting_structure": "a calculated one from the Alexandria database"}, "ground_state": {"method": "r²SCAN", "program": "dft", "energy_above_hull_meV_per_atom": 114, "magnetic_order": "none"}, "notes_on_the_results": {"notes": ["The plasma frequency is 5.44 eV in the ab plane and 6.24 along c, with a root mean square of 5.72. On their own k-mesh, these sums have 0.45 states per eV and atom at the Fermi level.", "The resistivity times λ is 15.4 × 10⁻¹⁶ Ω m² in the ab plane and 11.8 along c, with a harmonic mean of 14.0."]}, "run_times": {"this_property": ["r²SCAN single point with band energies (9 atoms, 192 k-points, bands at 48 k-points): 20 s on 4 vCPUs (AMD EPYC).", "r²SCAN single point with band energies, 8 runs (9 atoms, 192 k-points): from 10 s (bands at 110 k-points) to 46 s (bands at 1,595 k-points) on 16 vCPUs (AMD EPYC), summing to 2.5 min.", "BoltzTraP2, band interpolation and Boltzmann transport, 5 runs (9 atoms): from 16 s (8 bands, 48 irreducible k-points) to 32 s (9 bands, 1,595 irreducible k-points) on 4 vCPUs (AMD EPYC), summing to 1.9 min.", "Together these used 49 vCPU-minutes."]}}